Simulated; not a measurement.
{"material": "Lu₅Si₃ on AlGaAs₂(001)", "family": "metallic compounds on III–V and II–VI semiconductors", "design": {"semiconductor": "AlGaAs2", "face": "(001)", "contact": "Lu5Si3"}, "name": "Lu₅Si₃ on AlGaAs₂(001)", "semiconductor": "AlGaAs2", "semiconductor_face": "(001)", "contact": "Lu5Si3", "contact_structure": "relaxed from COD 7222809", "contact_space_group": "P6_3/mcm", "spin": "none, so any magnetic order is left out", "terminating_element": null, "segregated_element": null, "method": "Periodic cells of alternating semiconductor and contact, each with two interfaces and its own orientation of the contact, which takes the strain. The learned potential PET-MAD chose each cell's endings and arrangement. Our DFT code then relaxed all but the semiconductor's middle in r²SCAN (PAW, 480 eV). A barrier joins r²SCAN's Fermi level to the bulk's HSE06 band edges through the electrostatic potential in that middle, with spin–orbit coupling in the valence edge. It and the interface energy are means of the cell's two interfaces. The interface energy is against the bulk semiconductor and the strained contact, whose strain energy is the learned potential's, at the chemical potentials given, which are in the middle of any range that is left free, and against the pure element for any added atoms. That with no reservoir has each cell at the potentials that favour it least, of those that the two crystals allow with the difference between the two mixed elements held as given. A relaxation has settled once its forces are under 0.12 eV/Å and the next step promises under 0.03 eV, or once they are under 0.35 eV/Å and two steps have gained under 0.03 eV.", "check_against_measurements": {"summary": "This method failed its comparison with measurements on such contacts. Against 47 published barriers of cleanly laid contacts on III–V crystals, nearly all pure metals and two on an antimony-covered face, it was 0.30 eV off (root mean square), and 0.19 eV too low on average. The difference between two contacts on one crystal was 0.22 eV off, which is worse than the 0.17 eV of predicting none, though the difference between two semiconductors under one metal did beat that. These compounds, the ordered alloys and interface energies are unchecked. So these values are this method's, and aren't known to be a real contact's.", "properties": {}}, "known_limit": "Where our DFT code holds a lanthanide's 4f shell in the core, it uses pslibrary's PAW files with an added f projector. That projector was set by agreement with VASP, so a repeat in VASP isn't wholly independent.", "notes": ["arsenic's chemical potential is against its layers as r²SCAN relaxed them, which lie much further apart than in grey arsenic", "the 4f electrons of Lu are held in the core, as for a trivalent atom", "every interface is clean and at 0 K; the search lets the outer 3 to 4 Å of each crystal mix, which for a reactive metal can take up most or all of the contact, as that may be only 11 Å thick", "the search is short and can miss the lowest arrangement, and the barriers have no image lowering or band bending", "the k-mesh is shifted to leave out the zone's centre, so states at a band's very edge aren't sampled; a negative barrier means that the Fermi level lies in the band, and its size is rough", "VASP supplied the band edges' small steps from the k-mesh to the true extrema, and the spin–orbit shift", "the two mixed elements' chemical potentials differ as the energies of formation of AlAs and GaAs do, or as nearly as the contact allows", "AlGaAs₂ is an ordered crystal, which stands for the alloy with equal parts", "a parent compound's calculated gap is 0.2 to 0.4 eV too narrow, so this crystal's is probably narrower than the real alloy's"], "caution": "Some of these results are doubtful; see the notes after them.", "electron_barrier_eV": 0.6, "hole_barrier_eV": 1.14, "hse06_band_gap_eV": 1.74, "interface_energy_J_per_m2": -0.36, "interface_energy_with_no_reservoir_J_per_m2": 0.66, "values_are": "means over the cells", "cells_without_a_result": 0, "barrier_standard_error_eV": 0.14, "barrier_standard_error_is": "from the 0.14 eV by which such a contact's cells usually scatter", "chemical_potentials_against_the_elements_eV": {"Al": -0.79, "Ga": -0.45, "As": -0.45, "Lu": -0.64, "Si": -1.06}, "cells": [{"contact_face": "(10-10)", "contact_strains_percent": [-1.9, -2.0], "area_angstrom2": 96.7, "formula": "Al24As55Ga24Lu41Si16", "electron_barrier_eV": 0.6, "hole_barrier_eV": 1.14, "interface_energy_J_per_m2": -0.36, "rough_electron_barriers_at_the_semiconductors_upper_and_lower_faces_from_the_field_in_its_middle_eV": [0.68, 0.52], "k_mesh": [4, 2, 1], "largest_force_eV_per_angstrom": 0.115, "relaxation_settled": true, "thickest_mixed_layer_angstrom": 4.6, "contact_atoms": 57, "contact_atoms_over_3.6_angstrom_from_the_semiconductors": 29, "structure_from_the_learned_potential": {"lattice_angstrom": [[8.029, 0.0, 0.0], [0.0, 12.044, 0.0], [0.294, 1.142, 37.163]], "species": ["Lu", "Si", "Lu", "Lu", "Lu", "Si", "Si", "Si", "Lu", "Lu", "Lu", "Lu", "Lu", "Lu", "Lu", "As", "As", "As", "Lu", "As", "As", "As", "Lu", "Al", "Al", "Al", "Al", "Al", "Al", "As", "As", "As", "As", "As", "As", "Ga", "Ga", "Ga", "Ga", "Ga", "Ga", "As", "As", "As", "As", "As", "As", "Al", "Al", "Al", "Al", "Al", "Al", "As", "As", "As", "As", "As", "As", "Ga", "Ga", "Ga", "Ga", "Ga", "Ga", "As", "As", "As", "As", "As", "As", "Al", "Al", "Al", "Al", "Al", "Al", "As", "As", "As", "As", "As", "As", "Ga", "Ga", "Ga", "Ga", "Ga", "Ga", "As", "As", "As", "As", "As", "As", "Al", "Al", "Al", "Al", "Al", "Al", "As", "As", "As", "As", "As", "As", "Ga", "Ga", "Ga", "Ga", "Lu", "Ga", "Ga", "Lu", "As", "As", "As", "As", "As", "As", "Lu", "Lu", "Lu", "Lu", "Lu", "Lu", "Lu", "As", "Lu", "Si", "Lu", "Si", "Si", "Lu", "Si", "Lu", "Lu", "Lu", "Lu", "Lu", "Lu", "Lu", "Lu", "Si", "Si", "Si", "Si", "Si", "Si", "Si", "Si", "Lu", "Lu", "Lu", "Lu", "Lu", "Lu", "Lu", "Lu"], "cartesian_positions_angstrom": [[2.226, 3.229, -15.189], [7.36, 3.246, -15.122], [6.105, 0.244, -15.038], [6.071, 6.328, -15.064], [2.168, 9.254, -15.016], [1.013, 0.209, -15.021], [0.943, 6.439, -15.03], [7.295, 9.155, -14.927], [5.154, 3.298, -13.503], [3.247, 0.284, -13.286], [3.032, 6.28, -13.174], [5.135, 9.271, -13.11], [0.2, 4.789, -12.862], [0.122, 1.732, -12.765], [0.129, 10.731, -12.664], [2.646, 3.261, -12.521], [5.623, 6.241, -12.298], [2.495, 9.047, -12.191], [8.015, 7.742, -12.248], [5.763, 0.082, -12.116], [6.692, 3.456, -11.116], [1.69, 0.337, -11.002], [4.173, 4.196, -10.35], [6.332, 9.475, -10.145], [1.579, 5.556, -10.135], [2.168, 10.231, -9.972], [6.065, 1.493, -9.93], [1.679, 2.593, -9.85], [5.953, 6.873, -9.82], [4.256, 10.089, -8.707], [3.943, 2.017, -8.644], [3.799, 6.208, -8.615], [0.155, 9.95, -8.569], [7.855, 6.001, -8.494], [7.912, 1.897, -8.33], [4.094, 12.014, -7.148], [0.06, 7.993, -7.094], [4.032, 8.19, -7.104], [3.968, 4.079, -7.12], [7.862, 3.982, -7.053], [0.094, 11.933, -7.042], [6.07, -0.012, -5.683], [5.911, 4.033, -5.629], [6.049, 8.033, -5.697], [2.106, -0.024, -5.678], [1.934, 4.017, -5.723], [2.043, 8.041, -5.667], [6.022, 10.037, -4.256], [6.022, 2.007, -4.256], [6.022, 6.022, -4.256], [2.007, 10.037, -4.256], [2.007, 2.007, -4.256], [2.007, 6.022, -4.256], [0.0, 10.037, -2.844], [0.0, 2.007, -2.844], [0.0, 6.022, -2.844], [4.015, 10.037, -2.844], [4.015, 2.007, -2.844], [4.015, 6.022, -2.844], [0.0, 0.0, -1.422], [8.029, 4.015, -1.422], [8.029, 8.029, -1.422], [4.015, 12.044, -1.422], [4.015, 4.015, -1.422], [4.015, 8.029, -1.422], [6.022, 0.0, 0.0], [6.022, 4.015, 0.0], [6.022, 8.029, 0.0], [2.007, 0.0, 0.0], [2.007, 4.015, 0.0], [2.007, 8.029, 0.0], [6.022, 10.037, 1.411], [6.022, 2.007, 1.411], [6.022, 6.022, 1.411], [2.007, 10.037, 1.411], [2.007, 2.007, 1.411], [2.007, 6.022, 1.411], [0.0, 10.037, 2.822], [0.0, 2.007, 2.822], [0.0, 6.022, 2.822], [4.015, 10.037, 2.822], [4.015, 2.007, 2.822], [4.015, 6.022, 2.822], [0.0, 0.0, 4.245], [8.029, 4.015, 4.245], [8.029, 8.029, 4.245], [4.015, 12.044, 4.245], [4.015, 4.015, 4.245], [4.015, 8.029, 4.245], [6.031, 0.066, 5.691], [5.99, 3.958, 5.731], [6.012, 7.937, 5.688], [2.012, 0.1, 5.648], [2.014, 4.026, 5.687], [2.024, 8.013, 5.648], [2.173, 10.092, 6.888], [6.144, 10.021, 6.911], [1.948, 6.027, 7.09], [5.823, 5.936, 7.172], [1.942, 2.063, 7.16], [5.977, 2.007, 7.269], [7.931, 5.774, 8.404], [0.213, 9.97, 8.349], [4.15, 10.049, 8.346], [3.887, 2.212, 8.653], [8.028, 1.872, 8.721], [3.832, 6.11, 8.836], [3.491, 0.046, 9.653], [7.908, 7.799, 9.708], [0.503, 3.955, 9.988], [0.937, 11.893, 9.952], [2.591, 8.576, 10.188], [3.08, 4.075, 10.306], [5.588, 7.335, 10.285], [6.22, 10.236, 10.289], [5.212, 0.288, 11.57], [0.24, 10.61, 12.056], [6.822, 4.166, 12.07], [1.811, 6.799, 12.119], [4.626, 8.861, 12.162], [2.003, 1.708, 12.465], [4.39, 5.895, 12.288], [4.478, 2.673, 12.564], [2.865, 11.158, 12.539], [7.279, 7.436, 12.687], [7.464, 1.304, 12.82], [1.454, 4.308, 12.98], [5.991, 10.695, 14.169], [0.05, 9.024, 14.722], [2.503, 7.702, 14.711], [3.699, 4.651, 14.868], [6.577, 4.257, 14.904], [5.197, 6.75, 14.898], [5.423, 1.49, 14.998], [2.507, 1.363, 15.114], [3.468, 10.522, 15.188], [1.474, 4.427, 16.65], [1.302, 10.427, 16.745], [7.522, 1.4, 16.72], [7.409, 7.248, 16.686], [4.492, 2.902, 17.347], [4.441, 8.93, 17.307], [4.41, 5.903, 17.434], [4.521, 11.928, 17.399], [2.028, 1.372, 17.825], [1.984, 7.416, 17.674], [6.943, 4.383, 17.723], [6.832, 10.446, 17.893], [2.873, 4.354, 19.256], [2.869, 10.436, 19.347], [6.04, 1.417, 19.34], [6.004, 7.406, 19.318], [0.466, 5.922, 19.704], [0.395, 11.91, 19.794], [0.453, 2.881, 19.703], [0.405, 8.917, 19.667], [3.473, 1.367, 20.387], [3.44, 7.437, 20.403], [5.462, 4.398, 20.308], [5.41, 10.417, 20.471]]}, "structure_relaxed_in_r2scan": {"lattice_angstrom": [[8.029, 0.0, 0.0], [0.0, 12.044, 0.0], [0.32, 1.123, 37.205]], "species": ["Lu", "Si", "Lu", "Lu", "Lu", "Si", "Si", "Si", "Lu", "Lu", "Lu", "Lu", "Lu", "Lu", "Lu", "As", "As", "As", "Lu", "As", "As", "As", "Lu", "Al", "Al", "Al", "Al", "Al", "Al", "As", "As", "As", "As", "As", "As", "Ga", "Ga", "Ga", "Ga", "Ga", "Ga", "As", "As", "As", "As", "As", "As", "Al", "Al", "Al", "Al", "Al", "Al", "As", "As", "As", "As", "As", "As", "Ga", "Ga", "Ga", "Ga", "Ga", "Ga", "As", "As", "As", "As", "As", "As", "Al", "Al", "Al", "Al", "Al", "Al", "As", "As", "As", "As", "As", "As", "Ga", "Ga", "Ga", "Ga", "Ga", "Ga", "As", "As", "As", "As", "As", "As", "Al", "Al", "Al", "Al", "Al", "Al", "As", "As", "As", "As", "As", "As", "Ga", "Ga", "Ga", "Ga", "Lu", "Ga", "Ga", "Lu", "As", "As", "As", "As", "As", "As", "Lu", "Lu", "Lu", "Lu", "Lu", "Lu", "Lu", "As", "Lu", "Si", "Lu", "Si", "Si", "Lu", "Si", "Lu", "Lu", "Lu", "Lu", "Lu", "Lu", "Lu", "Lu", "Si", "Si", "Si", "Si", "Si", "Si", "Si", "Si", "Lu", "Lu", "Lu", "Lu", "Lu", "Lu", "Lu", "Lu"], "cartesian_positions_angstrom": [[2.225, 3.217, -15.162], [7.339, 3.216, -15.122], [6.088, 0.244, -15.036], [5.989, 6.352, -15.066], [2.18, 9.265, -15.042], [0.959, 0.219, -15.045], [0.874, 6.482, -15.028], [7.311, 9.153, -14.939], [5.148, 3.278, -13.447], [3.192, 0.296, -13.28], [3.005, 6.272, -13.158], [5.119, 9.297, -13.145], [0.15, 4.798, -12.948], [0.122, 1.768, -12.752], [0.059, 10.766, -12.651], [2.593, 3.286, -12.485], [5.602, 6.201, -12.308], [2.456, 9.104, -12.219], [7.995, 7.745, -12.322], [5.726, 0.233, -12.183], [6.746, 3.517, -11.058], [1.652, 0.331, -10.988], [4.182, 4.224, -10.338], [6.314, 9.446, -10.176], [1.595, 5.493, -10.145], [2.142, 10.22, -9.982], [6.072, 1.522, -9.951], [1.72, 2.58, -9.827], [6.003, 6.839, -9.809], [4.241, 10.076, -8.71], [3.965, 2.013, -8.608], [3.837, 6.199, -8.578], [0.137, 9.935, -8.563], [7.894, 5.992, -8.471], [7.922, 1.894, -8.331], [4.085, 11.997, -7.152], [0.074, 7.992, -7.084], [4.04, 8.188, -7.107], [3.996, 4.088, -7.124], [7.884, 3.981, -7.05], [0.087, 11.916, -7.05], [6.062, -0.014, -5.678], [5.929, 4.027, -5.624], [6.054, 8.036, -5.689], [2.096, -0.024, -5.673], [1.959, 4.012, -5.716], [2.054, 8.04, -5.656], [6.022, 10.037, -4.256], [6.022, 2.007, -4.256], [6.022, 6.022, -4.256], [2.007, 10.037, -4.256], [2.007, 2.007, -4.256], [2.007, 6.022, -4.256], [0.0, 10.037, -2.844], [0.0, 2.007, -2.844], [0.0, 6.022, -2.844], [4.015, 10.037, -2.844], [4.015, 2.007, -2.844], [4.015, 6.022, -2.844], [0.0, 0.0, -1.422], [8.029, 4.015, -1.422], [8.029, 8.029, -1.422], [4.015, 12.044, -1.422], [4.015, 4.015, -1.422], [4.015, 8.029, -1.422], [6.022, 0.0, 0.0], [6.022, 4.015, 0.0], [6.022, 8.029, 0.0], [2.007, 0.0, 0.0], [2.007, 4.015, 0.0], [2.007, 8.029, 0.0], [6.022, 10.037, 1.411], [6.022, 2.007, 1.411], [6.022, 6.022, 1.411], [2.007, 10.037, 1.411], [2.007, 2.007, 1.411], [2.007, 6.022, 1.411], [0.0, 10.037, 2.822], [0.0, 2.007, 2.822], [0.0, 6.022, 2.822], [4.015, 10.037, 2.822], [4.015, 2.007, 2.822], [4.015, 6.022, 2.822], [0.0, 0.0, 4.245], [8.029, 4.015, 4.245], [8.029, 8.029, 4.245], [4.015, 12.044, 4.245], [4.015, 4.015, 4.245], [4.015, 8.029, 4.245], [6.022, 0.084, 5.67], [5.987, 3.967, 5.71], [6.01, 7.945, 5.676], [2.013, 0.108, 5.633], [2.009, 4.036, 5.659], [2.021, 8.011, 5.634], [2.145, 10.094, 6.877], [6.113, 10.044, 6.9], [1.962, 6.026, 7.096], [5.836, 5.946, 7.174], [1.952, 2.081, 7.152], [5.979, 2.018, 7.274], [7.937, 5.804, 8.385], [0.16, 10.034, 8.282], [4.115, 10.088, 8.323], [3.896, 2.242, 8.64], [8.042, 1.906, 8.7], [3.852, 6.114, 8.805], [3.49, 0.071, 9.653], [7.939, 7.881, 9.66], [0.479, 3.989, 10.007], [0.919, 11.908, 9.964], [2.629, 8.468, 10.134], [3.043, 4.112, 10.323], [5.687, 7.284, 10.261], [6.206, 10.216, 10.265], [5.218, 0.287, 11.561], [0.248, 10.609, 12.046], [6.856, 4.168, 12.093], [1.871, 6.797, 12.162], [4.625, 8.833, 12.112], [2.026, 1.711, 12.4], [4.428, 5.919, 12.324], [4.501, 2.68, 12.564], [2.853, 11.148, 12.541], [7.342, 7.416, 12.656], [7.485, 1.312, 12.909], [1.469, 4.317, 13.016], [5.99, 10.628, 14.063], [-0.018, 8.99, 14.733], [2.403, 7.55, 14.795], [3.738, 4.599, 14.922], [6.624, 4.283, 14.918], [5.172, 6.742, 14.958], [5.438, 1.474, 15.012], [2.485, 1.412, 15.097], [3.466, 10.476, 15.182], [1.5, 4.437, 16.723], [1.283, 10.396, 16.725], [7.524, 1.447, 16.769], [7.436, 7.237, 16.734], [4.494, 2.897, 17.369], [4.44, 8.896, 17.302], [4.446, 5.873, 17.489], [4.528, 11.919, 17.399], [2.054, 1.362, 17.838], [1.99, 7.395, 17.74], [6.965, 4.37, 17.763], [6.846, 10.416, 17.896], [2.873, 4.36, 19.31], [2.882, 10.419, 19.369], [6.04, 1.386, 19.384], [5.997, 7.42, 19.359], [0.449, 5.905, 19.792], [0.421, 11.9, 19.774], [0.464, 2.872, 19.737], [0.421, 8.908, 19.693], [3.488, 1.353, 20.426], [3.43, 7.43, 20.422], [5.449, 4.371, 20.354], [5.425, 10.414, 20.467]]}}], "notes_on_the_results": {"notes": ["in cell 1 the two interfaces together are rich in the semiconductor's anions, as the search could choose among a face's endings and add atoms; a real contact with fewer to draw on could have another barrier", "in its cell the two crystals have mixed, so the interface isn't abrupt: the barrier there is that of the mixed layer found, and not of the contact's own crystal and face, and the interface energy includes the heat of that reaction, as far as this thin cell and short search let it go", "the search could add or remove atoms at the chemical potentials given, as if from a reservoir, and the interface energy includes what that gained; had the two crystals been their only source, with pure elements left over or the alloy's proportions shifted, the same cells would give 0.66 J/m², or less if those elements reacted in turn", "along (001) this ordered alloy is a stack of pure planes, and the search tried only three of each face's four endings, so which parent compound's layer meets the contact, and a surplus of up to a plane, may come from that limit or from only a slight preference"]}, "run_times": ["structure search with the learned potential PET-MAD (160 atoms): 1,306 s on 16 vCPUs (AMD EPYC).", "r²SCAN relaxation in our DFT code (160 atoms): 1,010 s on 16 vCPUs (AMD EPYC).", "r²SCAN single point in our DFT code (160 atoms): 2,540 s on 16 vCPUs (Intel Xeon)."]}